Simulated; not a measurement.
{"formula": "EuAl2As2O7", "space_group": "R32", "property": "band gap", "method": {"name": "HSE06, without phonons or spin–orbit coupling", "program": "our DFT code", "known_error": "In our tests on three rock-salt chalcogenides of divalent europium, HSE06's gap was 1 to 1.5 eV narrower than the measured one, and we have no test on its other compounds."}, "notes": ["The least direct gap is taken within one spin.", "With divalent europium this gap depends on the code: VASP's is usually about 0.3 eV narrower than our DFT code's.", "HSE06's band edges were sought on its k-mesh, at points where the ground state's bands lie at or near their edges, and where its own levels pointed to a narrower gap. So a place that symmetry doesn't fix is usually taken from those bands, and is only rough.", "HSE06 with spin–orbit coupling isn't set up here for magnets.", "Coordinates of k are in the reciprocal axes of the conventional cell.", "The remaining notes are on the crystal's structure and ground state.", "r²SCAN can make the volume of a compound of divalent Eu 5% too small.", "r²SCAN puts europium's filled 4f states too high, so the real gap may be much wider than r²SCAN's.", "r²SCAN can choose the wrong magnetic order, or give one to a crystal that really has none."], "caution": "The crystal's structure or ground state is in some doubt; see the notes after the results.", "values": {"band_gap_eV": 2.93, "gap_type": "indirect, but nearly direct", "valence_top_at": "zone-boundary point k = (0, 0.5, 1)", "conduction_bottom_at": "near k = (0.31, 0.35, 1)", "least_direct_gap_eV": 2.94, "least_direct_gap_at": "near k = (0.31, 0.35, 1)", "band_gap_with_spin_orbit_eV": null}, "structure": {"cell": {"a": 5.196, "c": 23.513}, "sites": [["Eu", "3a", 0, 0, 0], ["Al", "6c", 0, 0, 0.428], ["As", "6c", 0, 0, 0.2285], ["O", "3b", 0, 0, 0.5], ["O", "18f", 0.0124, 0.4038, 0.9337]], "relaxed_in": "r²SCAN", "starting_structure": "a calculated one from the Open Quantum Materials Database"}, "ground_state": {"method": "r²SCAN", "program": "our DFT code", "energy_above_hull_meV_per_atom": 40, "band_gap_eV": 0.83, "magnetic_order": "ferromagnetic", "kind_of_order_is_decided_in_this_method": false}, "notes_on_the_results": {"notes": ["Both edges belong to the majority spin.", "The remaining notes are on the crystal's structure and ground state.", "The magnetic order is undecided, since the lowest states are too close to rank with confidence."]}, "run_times": {"this_property": ["Our DFT code, HSE06 single point with band energies (12 atoms, 49 k-points, bands at 4 k-points, spin-polarised): 74 s on 16 vCPUs (Intel Xeon)."]}}